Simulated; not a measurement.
{"formula": "Cs2Cu3VF12", "space_group": "Cm", "property": "Bader charges", "method": {"name": "r²SCAN+U (U = 3 eV on Cu and 1 eV on V), with Bader's analysis of the density", "program": "our DFT code", "known_error": "In our tests on over 100 crystals, our DFT code's and VASP's mean charges of an element differed by 0.01 e in the median, and by about 0.3 e at most, in perchlorates, where our DFT code's match a calculation with all the electrons."}, "notes": ["A Bader charge is not an oxidation state: in a salt it's usually smaller, and in an alloy it also counts how the atoms share the space.", "Our own script averages the atoms' charges, and gives any maximum of the density on a bond between two like atoms of a non-metal or metalloid to those atoms.", "The remaining notes are on the crystal's structure and ground state.", "In our tests on five chlorides and bromides, the gap in r²SCAN with a U was up to 1.5 eV too narrow. We have tested no fluoride, whose gap may be several eV too narrow.", "r²SCAN+U can choose the wrong magnetic order, or give one to a crystal that really has none.", "With a U, an order of the d orbitals can distort a crystal far more than it really does."], "caution": "The crystal's structure or ground state is in some doubt; see the notes after the results.", "values": {"mean_charges_e": {"Cs": 0.95, "Cu": 1.45, "V": 2.44, "F": -0.72}, "mean_basin_volumes_Å3": {"Cs": 37.9, "Cu": 9.0, "V": 6.4, "F": 14.5}}, "structure": {"cell": {"a": 12.258, "b": 7.074, "c": 7.74, "beta": 122.16}, "sites": [["Cs", "2a", 0, 0, 0], ["Cs", "2a", 0.2275, 0, 0.6766], ["Cu", "2a", 0.6124, 0, 0.3381], ["Cu", "4b", 0.363, 0.2506, 0.3384], ["V", "2a", 0.613, 0, 0.8383], ["F", "2a", 0.2964, 0, 0.278], ["F", "2a", 0.5394, 0, 0.9962], ["F", "2a", 0.6866, 0, 0.6801], ["F", "2a", 0.9326, 0, 0.4032], ["F", "4b", 0.2268, 0.3116, 0.9949], ["F", "4b", 0.2354, 0.3049, 0.3996], ["F", "4b", 0.49, 0.1964, 0.2747], ["F", "4b", 0.4993, 0.1883, 0.6818]], "relaxed_in": "r²SCAN+U (U = 3 eV on Cu and 1 eV on V)", "starting_structure": "a calculated one from the Alexandria database"}, "ground_state": {"method": "r²SCAN+U", "program": "our DFT code", "energy_above_hull_meV_per_atom": 0, "magnetic_order": "antiferromagnetic", "kind_of_order_is_decided_in_this_method": false}, "notes_on_the_results": {"notes": ["The remaining notes are on the crystal's structure and ground state.", "The crystal's structure is within 0.1 Å of space group R-3m.", "The crystal's relaxation began in space group R-3m with 18 atoms in the primitive cell, and didn't keep that symmetry.", "The magnetic order is undecided, since the lowest states are too close to rank with confidence."]}, "run_times": {"this_property": ["Our DFT code, r²SCAN+U single point with Bader charges (36 atoms, 72 k-points, spin-polarised): 3.2 min on 16 vCPUs (Intel Xeon)."]}}